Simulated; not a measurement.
{"formula": "Ti3PdPt2In2Al", "space_group": "Amm2", "property": "magnetic ground state among collinear orders", "method": {"name": "r²SCAN", "program": "dft", "known_error": "On metals with no moment on V to Ni or in an f shell in our tests, it told rightly whether a magnet has a net moment or is an antiferromagnet in 4 of 7, gave moments to 7 of 18 that have no magnetic order, and made weak magnets' moments several times too large. Its competing phases and elements may have used any of our builds. Put on one zero, their energies agreed within 0.13 meV per atom in nine of ten, but about one magnetic run in fifty ended in another state."}, "notes": ["The moments are spins alone, and a site's is that within a sphere whose radius is about 0.4 of its atom's shortest bond.", "A label such as Ti1 counts that element's sites, in the structure's order.", "The values with spin–orbit coupling rest on a further run, with no atom moved and the spins started along c. All the others leave it out.", "r²SCAN can give a metal moments that are too large, or that the real one lacks, and can choose the wrong order."], "caution": "Some of these results are doubtful; see the notes after them.", "structure": {"cell": {"a": 3.102, "b": 12.978, "c": 7.532}, "sites": [["Ti", "2a", 0, 0, 0], ["Ti", "4d", 0, 0.1909, 0.413], ["Pd", "2a", 0, 0, 0.582], ["Pt", "4e", 0.5, 0.1621, 0.1152], ["In", "4e", 0.5, 0.1399, 0.7495], ["Al", "2b", 0.5, 0, 0.3204]], "relaxed_in": "r²SCAN", "starting_structure": "a calculated one from the Open Quantum Materials Database"}, "values": {"magnetic_order": "antiferromagnetic", "kind_of_order_is_decided_in_this_method": false, "net_moment_μB_per_formula_unit": 0.0, "site_moments_μB": {"Ti1": [0.54, -0.54], "Ti2": [0.56, -0.56]}, "with_spin_orbit": {"sizes_of_spin_moments_μB": {"Ti": 0.56}}, "without_it_on_the_same_k_points": {"sizes_of_spin_moments_μB": {"Ti": 0.57}}, "list_of_orders": [{"order": "the ground state's order (spins opposed in all of the Ti1–Ti2 pairs at 3.98 Å and all of the Ti2–Ti2 pairs at 4.07 Å)", "energy_meV_per_magnetic_atom": -2.7}, {"order": "spins opposed in none of the Ti1–Ti2 pairs at 3.98 Å and half of the Ti2–Ti2 pairs at 4.07 Å", "energy_meV_per_magnetic_atom": -2.1}, {"order": "spins opposed in half of the Ti1–Ti2 pairs at 3.98 Å and all of the Ti2–Ti2 pairs at 4.07 Å", "energy_meV_per_magnetic_atom": -0.6}, {"order": "spins opposed in all of the Ti1–Ti2 pairs at 3.98 Å and none of the Ti2–Ti2 pairs at 4.07 Å", "energy_meV_per_magnetic_atom": 0}]}, "ground_state": {"method": "r²SCAN", "program": "dft", "energy_above_hull_meV_per_atom": 30}, "notes_on_the_results": {"notes": ["By their coarse meshes of k-points, the list's energies can be several meV off.", "The magnetic order is undecided, since the lowest states are too close to rank with confidence. One of them has a net moment of 0.5 μB per formula unit, and the values are for another. Spins are parallel out to 3.10 Å, and opposed in all of the Ti1–Ti2 pairs at 3.98 Å and in none at 4.06 Å. The spins form alternating (010) layers, 1.5 to 2.5 Å apart.", "This is the lowest state found from 13 collinear starts. The list's distances and energies, per Ti, are from rougher runs with fewer k-points, on the structure relaxed from parallel spins. With the two compared states relaxed and with the full k-points, this state lies 2.8 meV per Ti below the state that parallel spins led to. Some spins of a parallel start turned over by themselves, so there is no relaxed parallel state to compare with. The list leaves out further states, from +8.1 up."]}}